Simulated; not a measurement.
{"formula": "Ca3BiSb", "space_group": "Pmmn", "property": "Seebeck coefficient against doping and temperature", "of": {"carriers": "electrons"}, "method": {"name": "Boltzmann equation at a constant relaxation time, on r²SCAN's bands with spin–orbit coupling and without rVV10", "program": "The DFT code and BoltzTraP2 26.3.1", "known_error": "In our tests on 18 doped crystals with gaps under 1 eV in r²SCAN, it missed 76 measured coefficients by 24 μV/K in the median, and nine in ten by under 100. Our checks add no k-points between the lines that a note describes, so a value can occasionally be off by several times what they show, above all where many bands cross near an edge, as in a supercell."}, "notes": ["Each mass is that of one parabolic band with as many electrons and the same conductivity or Seebeck coefficient. Those are of the electrons alone, and count the undoped crystal's own among them.", "While one sign of carrier conducts, the coefficient depends on how the relaxation time changes with energy, and not on its length. The second set of values has scattering in proportion to the density of states, which in doped crystals missed measurements by more, nearly always falling short, and sometimes had the wrong sign.", "The highest power factor is sought among the dopings of 10¹⁷ to 10²¹ per cm³ that give the coefficient the carriers' own sign, and leave the Fermi level within 0.5 eV of the gap.", "Doping only moves the Fermi level in the static crystal's bands, which is crude at 10²¹ per cm³. Phonon drag and polarons are left out, and whether the crystal can be so doped or so heated isn't calculated.", "The remaining notes are on the crystal's structure and ground state.", "Without spin–orbit coupling, the gap in r²SCAN+rVV10 of a compound of Pb, Bi or Po can be far wider than the real one, as it is in PbTe and Bi₂Te₃.", "With spin–orbit coupling a gap in r²SCAN+rVV10 is usually too narrow, so it needn't be nearer the real one than the gap without."], "caution": "Some of these results are doubtful; see the notes after them.", "values": {"net_doping_per_cm3": [1e+18, 1e+19, 1e+20, 1e+21], "seebeck_coefficient_microvolt_per_K": {"300 K": [-597, -400, -207, -51], "600 K": [-643, -473, -276, -94], "900 K": [-120, -456, -315, -125]}, "seebeck_coefficient_with_scattering_by_density_of_states_microvolt_per_K": {"300 K": [-559, -362, -178, -39], "600 K": [-450, -443, -250, -73], "900 K": [274, -229, -284, -96]}, "seebeck_coefficient_by_axis_microvolt_per_K": {"a": {"300 K": [-610, -412, -217, -56], "600 K": [-668, -483, -286, -100], "900 K": [-316, -492, -324, -132]}, "b": {"300 K": [-541, -343, -155, -65], "600 K": [-238, -442, -258, -123], "900 K": [452, 51, -325, -180]}, "c": {"300 K": [-596, -398, -206, -48], "600 K": [-660, -470, -272, -89], "900 K": [-448, -491, -309, -118]}}, "conductivity_over_relaxation_time_1e18_per_ohm_m_s": {"300 K": [0.036, 0.36, 3.6, 32], "600 K": [0.035, 0.34, 3.4, 31], "900 K": [0.15, 0.34, 3.1, 29]}, "conductivity_over_relaxation_time_by_axis_1e18_per_ohm_m_s": {"a": {"300 K": [0.032, 0.32, 3.2, 33], "600 K": [0.033, 0.32, 3.3, 32], "900 K": [0.11, 0.34, 3.1, 30]}, "b": {"300 K": [0.0056, 0.055, 0.45, 2.6], "600 K": [0.005, 0.036, 0.34, 2.8], "900 K": [0.14, 0.067, 0.33, 3.1]}, "c": {"300 K": [0.072, 0.72, 7.1, 61], "600 K": [0.067, 0.66, 6.5, 57], "900 K": [0.18, 0.63, 5.9, 52]}}, "undoped_seebeck_coefficient_microvolt_per_K": {"600 K": 103, "900 K": 0}, "undoped_seebeck_coefficient_with_scattering_by_density_of_states_microvolt_per_K": {"600 K": 515, "900 K": 311}, "undoped_seebeck_coefficient_by_axis_microvolt_per_K": {"a": {"600 K": -222, "900 K": -209}, "b": {"600 K": 642, "900 K": 456}, "c": {"600 K": -430, "900 K": -383}}, "undoped_conductivity_over_relaxation_time_1e18_per_ohm_m_s": {"600 K": 0.0096, "900 K": 0.15}, "undoped_conductivity_over_relaxation_time_by_axis_1e18_per_ohm_m_s": {"a": {"600 K": 0.0059, "900 K": 0.1}, "b": {"600 K": 0.013, "900 K": 0.18}, "c": {"600 K": 0.0097, "900 K": 0.16}}, "undoped_carriers_of_each_sign_per_cm3": {"600 K": 1.1e+17, "900 K": 2e+18}, "fermi_level_above_the_conduction_band_bottom_eV": {"300 K": [-0.12, -0.06, 0.01, 0.16], "600 K": [-0.28, -0.17, -0.04, 0.15], "900 K": [-0.4, -0.29, -0.11, 0.13]}, "conductivity_mass_in_electron_masses": {"300 K": [0.77, 0.77, 0.78, 0.88], "600 K": [0.83, 0.83, 0.84, 0.92], "900 K": [0.89, 0.89, 0.9, 0.99]}, "seebeck_mass_in_electron_masses": {"300 K": [2.2, 2.2, 2.2, 1.7], "600 K": [2.0, 2.0, 2.0, 1.7], "900 K": [1.8, 1.8, 1.8, 1.6]}, "highest_power_factor_over_relaxation_time_1e10_W_per_m_K2_s": {"300 K": 17, "600 K": 34, "900 K": 49}, "doping_at_that_power_factor_per_cm3": {"300 K": 2e+20, "600 K": 4e+20, "900 K": 5e+20}, "seebeck_coefficient_at_that_power_factor_microvolt_per_K": {"300 K": -156, "600 K": -166, "900 K": -174}, "gap_of_these_bands_eV": 0.69}, "structure": {"origin_choice": 2, "cell": {"a": 4.706, "b": 7.545, "c": 9.397}, "sites": [["Ca", "2a", 0.25, 0.25, 0.0648], ["Ca", "4e", 0.25, 0.0154, 0.6735], ["Bi", "2b", 0.25, 0.75, 0.1477], ["Sb", "2a", 0.25, 0.25, 0.3949]], "relaxed_in": "r²SCAN+rVV10", "starting_structure": "a calculated one from the Alexandria database"}, "ground_state": {"method": "r²SCAN+rVV10", "program": "dft", "energy_above_hull_meV_per_atom": 23, "magnetic_order": "none"}, "notes_on_the_results": {"notes": ["The undoped crystal's own electrons and holes change the coefficient by 10 μV/K or more up to 10¹⁸ per cm³ at 600 K and up to 10¹⁹ at 900 K, and the second set's often at heavier doping and lower temperature too. Those values hang on the gap, and on giving electrons and holes the same relaxation time. r²SCAN usually makes a gap too narrow.", "The bands have a gap of 0.69 eV, against a gap of 0.87 eV without spin–orbit coupling.", "Within 0.3 eV of their bottom, the conduction bands have minima at a point near k = (0.48, 0.27, 0.5) (2 valleys, shared by 2 bands) and at Γ (one valley, 0.07 eV higher). Here k is in the reciprocal axes of the conventional cell. Valleys with a barrier of under 15 meV between them count as one. Where two bands cross, the interpolation can make the crossing look like a valley.", "The sums count the calculated bands' states within 1.2 eV of the band edges, with BoltzTraP2's limit on the Fermi function's argument (fd._FD_XMAX) set to 60. For the second set, our script finds the mean squared velocity at each energy in bins of 0.005 meV, on up to eight randomly shifted k-meshes.", "BoltzTraP2 interpolated the bands from 780 k-points that symmetry leaves distinct, and misses further points near the edges by about 1 meV. The crystal's lattice planes lie up to 9.4 Å apart, so each k-point near a band edge was put on a line of 12 across the zone, at right angles to those planes. As a check, the sums were repeated with lines of half as many, and with a Fourier series that is smoother from one line to the next, each time with other random shifts. That changes the given tables of Seebeck coefficients and conductivities by 2% or less, with a coefficient's size taken as at least 86 μV/K and at most 500.", "The undoped values hang on the gap, and the coefficient above all on the assumption that electrons and holes have the same relaxation time. At 300 K so few carriers cross the gap that they aren't given.", "The values without an axis are for grains of all orientations side by side. It can conduct under 5% as well along b as it does at best, so the coefficient there is of little use, and a few carriers of the other sign can set it."]}, "run_times": {"this_property": ["r²SCAN single point, 2 runs (10 atoms): 7 s (45 k-points) and 16 s (108 k-points) on 4 vCPUs (AMD EPYC).", "r²SCAN single point with band energies (10 atoms, 72 k-points, bands at 88 k-points): 11 s on 16 vCPUs (AMD EPYC).", "r²SCAN single point with band energies, 2 runs (10 atoms, 72 k-points): 15 s (bands at 10 k-points) and 16 s (bands at 11 k-points) on 4 vCPUs (AMD EPYC).", "r²SCAN+SOC single point with band energies, 4 runs (10 atoms, 60 k-points): from 18 s (bands at 28 k-points) to 59 s (bands at 115 k-points) on 16 vCPUs (AMD EPYC), summing to 2.7 min.", "r²SCAN+SOC single point with band energies, 3 runs (10 atoms, 60 k-points, bands at 173 k-points): 67 s to 2.0 min each on 16 vCPUs (Intel Xeon), summing to 4.8 min.", "BoltzTraP2, band interpolation and Boltzmann transport, 3 runs (10 atoms, 11 bands): from 12 s to 19 s (both of those: 780 irreducible k-points) on 4 vCPUs (Intel Xeon), summing to 48 s.", "BoltzTraP2, band interpolation and search for valleys (10 atoms, 11 bands, 267 irreducible k-points): 5 s on 4 vCPUs (AMD EPYC).", "Together these used 2.2 vCPU-hours."]}}